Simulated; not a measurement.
{"formula": "YOAt", "space_group": "P4/nmm", "property": "refractive index and optical absorption", "method": {"name": "r²SCAN with spin–orbit coupling, by independent particles, with the shift that would give HSE06's gap without the coupling, and without excitons, local fields or phonons", "program": "dft", "known_error": "In our tests it missed 15 measured gaps of compounds of Tl, Pb or Bi by 0.4 eV on average, mostly too low, and eight refractive indices were 4% too high."}, "notes": ["Each transition is smeared by 0.1 eV, which limits how well an onset is placed.", "Local fields would lower the index and the absorption most for light polarised perpendicular to its layers. In our tests on four layered semiconductors, that index less the one within the layers was 0.2 to 0.6 too high, so a large birefringence may be half the real one, and a small one many times too small or of the wrong sign.", "The remaining notes are on the crystal's structure and ground state.", "Nearly all the compounds of At from which the hull is built are copies of like elements' compounds, so a missing competing phase is likelier than usual.", "Spin–orbit coupling, left out unless a result names it, is strong in At. In our r²SCAN tests it raised four astatides' formation energies by 0.2 eV per At atom, lowered KAtF₄'s by as much, and narrowed the astatides' gaps by up to 0.9 eV.", "The gap in r²SCAN+rVV10 is typically 20 to 30% too narrow, by our tests.", "With spin–orbit coupling a gap in r²SCAN+rVV10 is usually too narrow, so it needn't be nearer the real one than the gap without."], "structure": {"origin_choice": 2, "cell": {"a": 3.963, "c": 9.478}, "sites": [["Y", "2c", 0.25, 0.25, 0.1122], ["O", "2a", 0.75, 0.25, 0], ["At", "2c", 0.25, 0.25, 0.6761]], "relaxed_in": "r²SCAN+rVV10", "starting_structure": "a guess, made by putting other elements into another crystal's structure, with its cell estimated from like compounds, by learned potentials and a fit to DFT's volumes"}, "values": {"refractive_index_at_long_wavelengths": 2.29, "electronic_permittivity": 5.24, "refractive_index_at_589_nm": 2.41, "refractive_index_at_589_nm_by_polarisation": {"across c": 2.47, "along c": 2.26}, "birefringence_at_long_wavelengths": 0.169, "birefringence_at_589_nm": 0.215, "abbe_number": 14, "onset_of_direct_absorption_at_1_per_μm_eV": 3.23, "onset_above_band_gap_eV": 0.31, "onset_of_direct_absorption_at_10_per_μm_eV": 4.02, "direct_absorption_at_589_nm_per_μm": 0, "efficiency_of_an_ideal_solar_cell_0.5_μm_thick_by_direct_absorption_percent": 2.5}, "ground_state": {"method": "r²SCAN+rVV10", "program": "dft", "energy_above_hull_meV_per_atom": 0, "magnetic_order": "none"}, "notes_on_the_results": {"notes": ["Every transition is moved up by 0.38 eV, which without the coupling would make the least direct gap 3.96 eV, as in HSE06. The coupling narrows r²SCAN's least direct gap by 0.86 eV, to 2.71 eV, which the shift makes 3.10 eV. It narrows r²SCAN's band gap by 0.69 eV, and the same change turns the 3.61 eV in HSE06 into 2.92 eV.", "Some polarisation reaches 1 per μm at 3.20 eV, and at 3.81 eV all of them do, a spread of 0.61 eV. By axis, it is first reached at 3.20 eV across c and 3.81 eV along c.", "Up to 10 eV, the mean ε₂, smoothed by 0.1 eV, has peaks of 7.5 at 4.6 eV, 8.5 at 5.9 eV and 5.6 at 9.3 eV.", "Sunlight (AM1.5G) offers 2.3 mA/cm² above the band gap of 2.92 eV, of which a film 500 nm thick on a mirror, with no reflection at its front, absorbs 1.0 by direct transitions. With only the radiative loss of a perfect absorber with that gap, a film's efficiency would be 2.5%.", "Without the coupling, by the same functional and shift, absorption would reach 1 per μm at 4.05 eV, which is 0.44 eV above its band gap of 3.61 eV; the spread between polarisations would be 0.58 eV; the index at 589 nm would be 2.35; the Abbe number would be 18.8; a film's efficiency would be 0.0%."]}, "run_times": {"this_property": ["r²SCAN single point, 2 runs (6 atoms): 5 s (64 k-points) and 9 s (256 k-points) on 4 vCPUs (Intel Xeon).", "r²SCAN single point with band energies, 2 runs (6 atoms, 64 k-points): 6 s (bands at 13 k-points) and 11 s (bands at 63 k-points) on 4 vCPUs (Intel Xeon).", "HSE06 single point with band energies (6 atoms, 36 k-points, bands at 4 k-points): 9 s on 16 vCPUs (AMD EPYC).", "r²SCAN+SOC single point with band energies (6 atoms, 64 k-points, with a search for the band edges over many further k-points): 39 s on 16 vCPUs (AMD EPYC).", "r²SCAN+SOC single point with independent-particle optics (6 atoms, 147 k-points, 18,375-point k-mesh for the optics, 76 empty bands): 33 min on 32 vCPUs (Intel Xeon).", "r²SCAN single point with independent-particle optics (6 atoms, 147 k-points, 18,375-point k-mesh for the optics, 38 empty bands): 99 s on 16 vCPUs (AMD EPYC).", "r²SCAN single point with independent-particle optics (6 atoms, 100 k-points, 38 empty bands, k·p interpolation between the k-points): 1.9 min on 4 vCPUs (Intel Xeon).", "Together these used 18 vCPU-hours."]}}